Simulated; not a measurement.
{"series": "Exchange of hydroxide, oxide or water for L, with a charge of 0, to give Si(IV) with 3 × L, at a net charge of −2", "what_changes": "the ligand L", "about": "These values are gathered from the members' own records, and the series may have further members that aren't given here. A pair of members is compared in the methods that have both. The methods disagree on it if two put it in opposite orders, each by more than any stated margin, and it's otherwise too close to tell if one is within that margin. Signs are counted likewise. A percentage is null where the mean size is within the margin. Agreement between methods doesn't show that they're right.", "quantities": [{"quantity": "log₁₀ K of exchange, with 12 outer waters", "methods_and_checks": ["Single points in def2-TZVPD and SMD water, with any CCSD(T) in a local approximation (DLPNO) and near its basis limit, on B3LYP-D4's structures and vibrations of the lowest forms that a learned potential proposed, at 25 °C. Any CCSD(T) has ωB97M-V's outer waters. All methods share their arrangements, which scatter by about 6 kJ/mol a solute, so small differences between members may be chance. We found too few measured constants of this sort to check it. As a rough guide, this is the check of our binding constants. Against 553 binding constants that were measured, or follow from measured constants, ωB97M-V's values with 12 outer waters were 2.5 powers of ten off on average (50% of their mean size), with a mean error of +1.8."], "members": [{"member": "catecholate, as C₆H₆O₂", "note": "[Si(C₆H₄O₂)₂(OH)₂]²⁻ + C₆H₆O₂ ⇌ [Si(C₆H₄O₂)₃]²⁻ + 2 H₂O.", "ωB97M-V": 9.3, "PBE0-D3(BJ)": 9.9, "r²SCAN-D4": 8.2}, {"member": "fluoride, as HF", "note": "[SiO₂F₂]²⁻ + HF + H₂O ⇌ [SiF₃(OH)₃]²⁻.", "ωB97M-V": 4.6, "PBE0-D3(BJ)": -0.2, "r²SCAN-D4": 1.7, "CCSD(T)": 3.0}, {"member": "oxalate, as C₂H₂O₄", "note": "[Si(C₂O₄)₂(OH)₂]²⁻ + C₂H₂O₄ ⇌ [Si(C₂O₄)₃]²⁻ + 2 H₂O.", "ωB97M-V": 2.5, "PBE0-D3(BJ)": 2.0, "r²SCAN-D4": 0.9, "CCSD(T)": 3.4}], "agreement": {"margin": 0.5, "all methods": {"on_each_member's_sign": {"agree": 2, "disagree": 0, "too_close_to_tell": 1}, "on_each_pair's_order": {"agree": 2, "disagree": 1}}, "PBE0-D3(BJ) against ωB97M-V": {"on_each_member's_sign": {"agree": 2, "disagree": 0, "too_close_to_tell": 1}, "on_each_pair's_order": {"agree": 2, "disagree": 1}, "mean_difference": -1.57, "mean_absolute_difference_as_percent_of_the_mean_size": 36.0, "mean_absolute_difference_in_changes_between_members_as_percent_of_their_mean_size": 79.4}, "r²SCAN-D4 against ωB97M-V": {"on_each_member's_sign": {"agree": 3, "disagree": 0}, "on_each_pair's_order": {"agree": 3, "disagree": 0}, "mean_difference": -1.87, "mean_absolute_difference_as_percent_of_the_mean_size": 34.1, "mean_absolute_difference_in_changes_between_members_as_percent_of_their_mean_size": 26.5}, "CCSD(T) against ωB97M-V": {"on_each_member's_sign": {"agree": 2, "disagree": 0}, "on_each_pair's_order": {"agree": 0, "disagree": 0, "too_close_to_tell": 1}, "mean_difference": -0.35, "mean_absolute_difference_as_percent_of_the_mean_size": 35.2, "mean_absolute_difference_in_changes_between_members_as_percent_of_their_mean_size": 119.0}}}, {"quantity": "log₁₀ K of exchange, with no outer waters", "methods_and_checks": ["Single points in def2-TZVPD and SMD water, with any CCSD(T) in a local approximation (DLPNO) and near its basis limit, on B3LYP-D4's structures and vibrations of the lowest forms that a learned potential proposed, at 25 °C. Each species' form was chosen by ωB97M-V, allowing for outer waters, and so needn't be its lowest without them, or in another method. We found too few measured constants of this sort to check it. As a rough guide, this is the check of our binding constants. Against 553 binding constants that were measured, or follow from measured constants, ωB97M-V's values with no outer waters were 9.3 powers of ten off on average (185% of their mean size), with a mean error of +9.3."], "members": [{"member": "catecholate, as C₆H₆O₂", "note": "[Si(C₆H₄O₂)₂(OH)₂]²⁻ + C₆H₆O₂ ⇌ [Si(C₆H₄O₂)₃]²⁻ + 2 H₂O.", "ωB97M-V": 9.1, "PBE0-D3(BJ)": 9.3, "r²SCAN-D4": 8.8, "LC-ωPBE-D3(BJ)": 9.8}, {"member": "fluoride, as HF", "note": "[SiO₂F₂]²⁻ + HF + H₂O ⇌ [SiF₃(OH)₃]²⁻.", "ωB97M-V": 11.5, "PBE0-D3(BJ)": 9.9, "r²SCAN-D4": 12.2, "LC-ωPBE-D3(BJ)": 10.9, "CCSD(T)": 9.9}, {"member": "oxalate, as C₂H₂O₄", "note": "[Si(C₂O₄)₂(OH)₂]²⁻ + C₂H₂O₄ ⇌ [Si(C₂O₄)₃]²⁻ + 2 H₂O.", "ωB97M-V": 10.1, "PBE0-D3(BJ)": 10.4, "r²SCAN-D4": 9.5, "LC-ωPBE-D3(BJ)": 11.1, "CCSD(T)": 11.0}], "agreement": {"margin": 0.5, "all methods": {"on_each_member's_sign": {"agree": 3, "disagree": 0}, "on_each_pair's_order": {"agree": 2, "disagree": 1}}, "PBE0-D3(BJ) against ωB97M-V": {"on_each_member's_sign": {"agree": 3, "disagree": 0}, "on_each_pair's_order": {"agree": 2, "disagree": 0, "too_close_to_tell": 1}, "mean_difference": -0.367, "mean_absolute_difference_as_percent_of_the_mean_size": 6.8, "mean_absolute_difference_in_changes_between_members_as_percent_of_their_mean_size": 79.2}, "r²SCAN-D4 against ωB97M-V": {"on_each_member's_sign": {"agree": 3, "disagree": 0}, "on_each_pair's_order": {"agree": 3, "disagree": 0}, "mean_difference": -0.0667, "mean_absolute_difference_as_percent_of_the_mean_size": 5.2, "mean_absolute_difference_in_changes_between_members_as_percent_of_their_mean_size": 54.2}, "LC-ωPBE-D3(BJ) against ωB97M-V": {"on_each_member's_sign": {"agree": 3, "disagree": 0}, "on_each_pair's_order": {"agree": 2, "disagree": 0, "too_close_to_tell": 1}, "mean_difference": 0.367, "mean_absolute_difference_as_percent_of_the_mean_size": 7.5, "mean_absolute_difference_in_changes_between_members_as_percent_of_their_mean_size": 66.7}, "CCSD(T) against ωB97M-V": {"on_each_member's_sign": {"agree": 2, "disagree": 0}, "on_each_pair's_order": {"agree": 0, "disagree": 1}, "mean_difference": -0.35, "mean_absolute_difference_as_percent_of_the_mean_size": 11.6, "mean_absolute_difference_in_changes_between_members_as_percent_of_their_mean_size": 178.6}}}, {"quantity": "the product's shortest bond from the centre to that ligand, in Å", "methods_and_checks": ["B3LYP-D4 in C-PCM water, with no outer waters. Each species' form was chosen by ωB97M-V, allowing for outer waters, and so needn't be its lowest without them, or in another method."], "members": [{"member": "catecholate, as C₆H₆O₂", "note": "In [Si(C₆H₄O₂)₃]²⁻.", "B3LYP-D4": 1.799}, {"member": "fluoride, as HF", "note": "In [SiF₃(OH)₃]²⁻.", "B3LYP-D4": 1.741}, {"member": "oxalate, as C₂H₂O₄", "note": "In [Si(C₂O₄)₃]²⁻.", "B3LYP-D4": 1.784}]}]}